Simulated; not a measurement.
{"formula": "Sc6MgZr", "space_group": "P4/mmm", "property": "magnetic ordering temperature, exchange couplings and magnons", "method": {"name": "r²SCAN linear response, with a classical Monte Carlo", "program": "The DFT code and UppASD 6.0.2"}, "notes": ["The spins are turned slightly, with all the electrons free to relax, and the energy is mapped on E = −Σ J e·e over pairs of unit vectors, so a positive J favours parallel spins.", "The model leaves out anisotropy, which can hold a collinear order against a small gain.", "The Curie–Weiss temperature is much rougher than an ordering temperature, and can have the wrong sign where couplings compete.", "A coupling's neighbours are the number of such pairs that an atom of its first site has, on average.", "An element's sites are numbered as they come in the structure."], "caution": "Some of these results are doubtful; see the notes after them.", "structure": {"cell": {"a": 4.635, "c": 9.108}, "sites": [["Sc", "1a", 0, 0, 0], ["Sc", "1b", 0, 0, 0.5], ["Sc", "4i", 0, 0.5, 0.2551], ["Mg", "1c", 0.5, 0.5, 0], ["Zr", "1d", 0.5, 0.5, 0.5]], "relaxed_in": "r²SCAN", "starting_structure": "a calculated one from the Alexandria database"}, "values": {"neel_temperature_K": null, "mean_field_temperature_K": null, "curie_weiss_temperature_K": 199, "model_keeps_the_order": false, "magnon_bandwidth_meV": null, "mean_spins_with_what_they_induce_μB": {"Sc1": 0.73, "Sc3": 0.52}, "chief_couplings": [{"pair": "Sc3–Sc3", "distance_Å": 3.28, "neighbours": 4, "spins": "parallel", "J_meV": 7.0}, {"pair": "Sc3–Sc3", "distance_Å": 4.64, "neighbours": 2, "spins": "parallel", "J_meV": -9.0}, {"pair": "Sc3–Sc3", "distance_Å": 4.64, "neighbours": 3, "spins": "parallel", "J_meV": -2.1}, {"pair": "Sc3–Sc3", "distance_Å": 5.54, "neighbours": 4, "spins": "opposed", "J_meV": -3.8}, {"pair": "Sc3–Sc3", "distance_Å": 6.43, "neighbours": 2, "spins": "opposed", "J_meV": -9.3}, {"pair": "Sc3–Sc3", "distance_Å": 6.43, "neighbours": 2, "spins": "opposed", "J_meV": 1.1}, {"pair": "Sc3–Sc3", "distance_Å": 6.56, "neighbours": 2, "spins": "parallel", "J_meV": -4.1}, {"pair": "Sc3–Sc3", "distance_Å": 6.56, "neighbours": 2, "spins": "parallel", "J_meV": 1.6}, {"pair": "Sc3–Sc3", "distance_Å": 6.56, "neighbours": 4, "spins": "parallel", "J_meV": -1.1}, {"pair": "Sc1–Sc3", "distance_Å": 3.28, "neighbours": 8, "spins": "parallel", "J_meV": 14.4}, {"pair": "Sc1–Sc1", "distance_Å": 6.55, "neighbours": 4, "spins": "parallel", "J_meV": 6.1}]}, "ground_state": {"method": "r²SCAN", "program": "dft", "energy_above_hull_meV_per_atom": 62, "magnetic_order": "antiferromagnetic", "kind_of_order_is_decided_in_this_method": false}, "notes_on_the_results": {"notes": ["In this calculation it is a metal. The moment on Mg (0.15 μB) counts as induced, and not as a spin. Induced moments are by Hirshfeld's partitioning.", "All of one atom's couplings add up to: Sc1 +54.2, Sc3 +43.2 meV. In such a sum each counts as positive where it favours this order. The model fades them out between 12 and 24 Å, and each sum is of the faded ones, though the chief couplings are given whole. Couplings that aren't listed change these sums markedly. In the model, parallel spins lie 6.0 meV per spin above this order, with the structure held.", "Cooled in UppASD, the model ends in a spiral or canted state, 4.7 meV per spin below this order. That gain is 17.2% of the cooled state's energy. In that state the Sc1–Sc3 pairs at 3.28 Å that are parallel in this order have a mean cosine of +0.47, and the Sc1–Sc3 pairs at 8.54 Å that are opposed in this order have a mean cosine of +0.47.", "In a classical Monte Carlo (UppASD) the cooled state orders at 104 K, against 248 K in mean field. Since that state isn't the collinear order that was calculated, neither of its temperatures is given as a value. Couplings from small turns may not hold so far from the calculated order, so they suggest only that turning some spins would lower it. Moments this small change their size as they turn, which the model leaves out, so the temperatures may be wrong by a factor of two or more.", "The response is on a k-mesh of 363 points, with a smearing of 0.1 eV.", "A metal's distant couplings converge slowly. In our test on 142 metals of up to 16 atoms, by the force theorem, a k-mesh 1.5 times as fine, with the couplings faded out by 36 Å, changed the mean-field temperature by a median 1%. It changed those stiffnesses and magnon speeds that we would give as values by a median 3%, and one in ten by over 14%, and it reversed the order's stability against small turns in 9 of the metals.", "The remaining notes are on the crystal's structure and ground state.", "The magnetic order is undecided, since the lowest states are too close to rank with confidence. DFT often gives a metal weak moments that the real one lacks, so this one's may not be real."]}, "run_times": {"this_property": ["r²SCAN single point (16 atoms, 36 k-points, spin-polarised, light settings): 34 s on 4 vCPUs (AMD EPYC).", "r²SCAN single point with exchange couplings (16 atoms, 363 k-points, spin-polarised): 19 min on 60 vCPUs (Intel Xeon).", "UppASD, classical Heisenberg Monte Carlo temperature scan with the model's ground state (10 spins and 7,348 couplings per cell, supercells of some thousands of spins): 18 min on 4 vCPUs (AMD EPYC).", "Together these used 20 vCPU-hours."]}}